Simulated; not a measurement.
{"formula": "AlCrTaO6", "space_group": "P4_2nm", "property": "surface energy and band edges", "of": {"face": "(1 0 1)", "terminations": ["O, with Cr at 0.15 Å beneath it as cut", "O, with Al at 0.16 Å beneath it as cut"]}, "method": {"name": "r²SCAN on a slab, with HSE06 for the band edges that are marked so", "program": "dft", "known_error": "We haven't tested such a face's values against measurement."}, "notes": ["The slab was started in the crystal's magnetic order, and no other was tried at the face.", "The surface stress is rough: in our test on one face of a metal, it went from 0.8 to 1.9 N/m with the mesh and the thickness.", "The moments are sizes, for each element's outermost atoms, however deep those lie. Each is within a sphere whose radius is about 0.4 of its atom's shortest bond, so a change in that bond at the face changes the value by that alone.", "The cut breaks 8.9 Al–O (1.90 Å) and 8.9 Cr–O (1.90 Å) bonds per nm², for the two new faces together.", "The slab's two sides differ, so its energy and stress are their means, and any pair of numbers is in the order of the terminations.", "The slab's atoms weren't shaken in DFT, so any distortion that orders the orbitals at the face may have been missed. In our tests with a U on six faces whose ions have a choice of orbitals, shaking lowered two surface energies, by 12 and 23%.", "The slab is bare and stoichiometric. A learned potential (PET-OMat) chose its cut and starting positions, from which r²SCAN relaxed it, with its middle held. A reconstruction may have been missed.", "The values leave out spin–orbit coupling.", "The remaining notes are on the crystal's structure and ground state.", "r²SCAN can choose the wrong magnetic order, or give one to a crystal that really has none."], "caution": "Some of these results are doubtful; see the notes after them.", "values": {"mean_surface_energy_J_per_m2": 1.15, "ionisation_energy_eV": null, "electron_affinity_eV": null, "mean_tensile_surface_stress_averaged_over_directions_N_per_m": -1.8, "outer_atoms_move_out_from_slab_middle_A": [{"O": 0.12}, {"O": 0.06}], "moment_within_spheres_of_topmost_atoms_μB": [{"Cr": 1.37}, {"Cr": 1.53}], "their_moment_within_spheres_in_the_crystal_μB": [{"Cr": 1.73}, {"Cr": 1.73}]}, "structure": {"cell": {"a": 4.516, "c": 8.828}, "sites": [["Al", "2a", 0, 0, 0], ["Cr", "2a", 0, 0, 0.331], ["Ta", "2a", 0, 0, 0.6618], ["O", "4c", 0.1904, 0.1904, 0.1652], ["O", "4c", 0.2021, 0.2021, 0.8368], ["O", "4c", 0.2028, 0.2028, 0.4968]], "relaxed_in": "r²SCAN", "starting_structure": "a calculated one from the Alexandria database", "slab": {"atoms": 90, "thickness_A": 20.1, "surface_cell": {"a": 4.52, "b": 9.92, "gamma": 90.0}}}, "ground_state": {"method": "r²SCAN", "program": "dft", "energy_above_hull_meV_per_atom": 63, "magnetic_order": "ferromagnetic"}, "notes_on_the_results": {"notes": ["Once relaxed, the slab seems to have an electric field inside, which tilts its levels from one face to the other. So its levels are unreliable, and aren't given as values.", "The slab has no gap. That may be because its faces have states of their own or charge passes between them, but also because its d or f electrons have filled other orbitals than in the crystal, so all its values are doubtful.", "In r²SCAN+U (U = 1 eV on Cr) the crystal has a gap of 0.41 eV. Here it's relaxed and cut without the U, which our slabs keep only for closed shells, or for magnets with a clear gap. The slab's d or f electrons may still have settled in other orbitals than the crystal's, which isn't checked directly.", "The remaining notes are on the crystal's structure and ground state.", "The gap depends on the magnetic order: on the k-points of the final runs in r²SCAN, an order with opposed spins at +4.9 meV per Cr has a gap about 0.3 eV wider than the given order's.", "Without a U, the gap in r²SCAN of a compound with moments on an open d shell can be several times too narrow."]}, "run_times": {"this_property": ["The learned potential PET-OMat, first guess at the structure, which DFT may not use (18 atoms): 12 s on 4 vCPUs (AMD EPYC).", "The learned potential PET-OMat, screening and relaxations of candidate slabs, 4 runs: from 49 s (at most 96 atoms, 1 face) to 3.3 min (at most 96 atoms, 10 faces) on 16 vCPUs, summing to 8.2 min.", "r²SCAN relaxation in a fixed cell, 8 runs (spin-polarised, cell with vacuum): from 99 s (54 atoms, 15 k-points, 6 steps) to 17 min (90 atoms, 32 k-points, 8 steps) on 16 vCPUs (Intel Xeon), summing to 56 min.", "r²SCAN single point, 13 runs (spin-polarised): from 49 s (72 atoms, 6 k-points, cell with vacuum) to 22 min (90 atoms, 84 k-points, cell with vacuum) on 16 vCPUs (Intel Xeon), summing to 79 min.", "r²SCAN single point, 3 runs (18 atoms, spin-polarised): from 68 s (224 k-points) to 2.2 min (220 k-points) on 4 vCPUs (Intel Xeon), summing to 5.3 min.", "r²SCAN single point with band energies (108 atoms, 20 k-points, bands at 16 k-points, spin-polarised, cell with vacuum): 5.5 min on 16 vCPUs (Intel Xeon).", "r²SCAN single point with band energies, 2 runs (18 atoms, bands at 1 k-point, spin-polarised): 25 s (75 k-points) and 37 s (128 k-points) on 4 vCPUs (Intel Xeon).", "HSE06 single point with band energies (18 atoms, 75 k-points, bands at 5 k-points, spin-polarised): 78 s on 16 vCPUs (Intel Xeon).", "HSE06 single point, 3 runs (spin-polarised, cell with vacuum): from 7.2 min (72 atoms, 6 k-points) to 13 min (54 atoms, 15 k-points) on 16 vCPUs (Intel Xeon), summing to 30 min.", "Together these used 48 vCPU-hours.", "These runs were for 3 cuts of its faces together."]}}